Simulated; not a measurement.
{"formula": "Y2Rh2Ga", "space_group": "Immm", "property": "plasma frequency and Fermi velocity", "method": {"name": "r²SCAN", "program": "The DFT code and BoltzTraP2 26.3.1", "known_error": "In our tests on 28 metals, its plasma frequencies missed the measured ones by 13% in the median and were mostly too high, most of all in the magnets Fe and FeSn, at 1.7 and 2.6 times the measured."}, "notes": ["BoltzTraP2 interpolated the bands from 2325 irreducible k-points. The sums over the Fermi surface are at 300 K, without spin–orbit coupling. The plasma frequency is Drude's, unscreened. All electrons are taken to have one mean free path λ, which isn't calculated. Correlations that make electrons heavier are left out."], "structure": {"cell": {"a": 4.128, "b": 5.803, "c": 8.324}, "sites": [["Y", "4i", 0, 0, 0.2992], ["Rh", "4g", 0, 0.2577, 0], ["Ga", "2b", 0, 0.5, 0.5]], "relaxed_in": "r²SCAN", "starting_structure": "a calculated one, made by putting other elements into a structure from the Materials Project or the Crystallography Open Database and relaxing it with the learned potential PET-OMat"}, "values": {"plasma_frequency_eV": 3.7, "rms_fermi_velocity_1e5_m_per_s": 4.6, "resistivity_times_mean_free_path_1e-16_ohm_m2": 18.1, "lowest_plasma_frequency_eV": 2.47, "highest_plasma_frequency_eV": 5.1, "resistivity_times_mean_free_path_along_best_axis_1e-16_ohm_m2": 10.9, "resistivity_times_mean_free_path_along_worst_axis_1e-16_ohm_m2": 33.2}, "ground_state": {"method": "r²SCAN", "program": "dft", "energy_above_hull_meV_per_atom": 0, "magnetic_order": "none"}, "notes_on_the_results": {"notes": ["The plasma frequency is 5.10 eV along a, 3.01 along c and 2.47 along b, with a root mean square of 3.70. On their own k-mesh, these sums have 0.49 states per eV and atom at the Fermi level.", "The resistivity times λ is 10.9 × 10⁻¹⁶ Ω m² along a, 22.9 along c and 33.2 along b, with a harmonic mean of 18.1."]}, "run_times": {"this_property": ["r²SCAN single point with band energies, 5 runs (5 atoms, 576 k-points): from 16 s to 19 s (both of those: bands at 320 k-points) on 4 vCPUs (AMD EPYC), summing to 87 s.", "r²SCAN single point with band energies, 2 runs (5 atoms, 576 k-points): 10 s (bands at 911 k-points) and 18 s (bands at 2,325 k-points) on 16 vCPUs (AMD EPYC).", "BoltzTraP2, band interpolation and Boltzmann transport, 4 runs (5 atoms, 5 bands): from 5 s (136 irreducible k-points) to 29 s (2,325 irreducible k-points) on 4 vCPUs (AMD EPYC), summing to 47 s.", "Together these used 16 vCPU-minutes."]}}